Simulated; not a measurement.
{"formula": "HoMnO3", "space_group": "P6_3cm", "property": "the elastic constants, and the bulk, shear and Young's moduli", "method": {"name": "small strains, starting from the crystal as relaxed in revPBE", "program": "our DFT code", "run_in": "revPBE", "as_run": ["Our DFT code strained the relaxed crystal, in revPBE."], "in_general": "The cell is strained slightly along each independent direction, its atoms are relaxed, and the elastic constants are read from the stresses, in the ground state's own method and magnetic order. The moduli are Hill's means for a dense polycrystal at 0 K. They say how a perfect crystal gives at first, and nothing of when it yields or breaks. Our DFT code, VASP or ABINIT gives the forces and stresses, and our own scripts fit the constants to them. Outside our DFT code they also relax the atoms, and they correct VASP's stress for its cutoff.", "caveats": ["Our PAW files hold the 4f electrons of Ho in the core, as those of a trivalent ion, so its 4f moments and levels are left out unless a method treats that shell by name."]}, "notes": ["Our DFT code strained the relaxed crystal, in revPBE."], "structure": {"cell": {"a": 6.177, "c": 11.535}, "sites": [["Ho", "2a", 0, 0, 0], ["Ho", "4b", "1/3", "2/3", 0.0469], ["Mn", "6c", 0.3339, 0, 0.2768], ["O", "2a", 0, 0, 0.3003], ["O", "4b", "1/3", "2/3", 0.2568], ["O", "6c", 0.3063, 0, 0.1132], ["O", "6c", 0.3598, 0, 0.4399]], "relaxed_in": "revPBE", "starting_structure": "a measured one from the Crystallography Open Database"}, "values": {"bulk_modulus_in_GPa": 144, "shear_modulus_in_GPa": 69, "Young's_modulus_in_GPa": 179}, "notes_on_the_results": {"notes": ["Elastic constants in GPa (atoms relaxed under strains of about 1%, x along a and y in the plane of a and b, averaged over magnetic domains): C₁₁ = 200, C₁₂ = 91.5, C₁₃ = 113, C₃₃ = 296, C₄₄ = 87.1.", "A polycrystal, by Hill's mean: bulk modulus 144 GPa, shear modulus 69.1 GPa, Young's modulus 179 GPa, Poisson's ratio 0.29."], "on_the_method": {"caveats": ["Its ground state is ferrimagnetic by opposed spins, unequal in size or number, on sites that are all alike in the starting structure."]}}, "run_times": {"this_calculation": ["Our DFT code, revPBE relaxation in a fixed cell for the elastic constants, 7 runs (30 atoms, 144 k-points, spin-polarised): from 85 s (3 steps) to 16 min (11 steps) on 16 vCPUs, summing to 79 min.", "Our DFT code, revPBE single point for the elastic constants (30 atoms, 144 k-points, spin-polarised): 80 s on 16 vCPUs (Intel Xeon).", "Together these used 21 vCPU-hours."]}}